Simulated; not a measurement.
{"formula": "KCaCl3", "space_group": "Cmcm", "property": "band gap", "method": {"name": "HSE06, without phonons or spin–orbit coupling, but for the values that name the coupling", "program": "dft"}, "notes": ["Coordinates of k are in the reciprocal axes of the conventional cell."], "values": {"band_gap_eV": 6.87, "gap_type": "indirect", "valence_top_at": "Γ", "conduction_bottom_at": "zone-boundary point k = (0, 1, 0)", "least_direct_gap_eV": 6.94, "least_direct_gap_at": "Γ", "band_gap_with_spin_orbit_eV": 6.85}, "structure": {"cell": {"a": 4.028, "b": 13.212, "c": 10.106}, "sites": [["K", "4c", 0, 0.2529, 0.25], ["Ca", "4a", 0, 0, 0], ["Cl", "4c", 0, 0.9298, 0.25], ["Cl", "8f", 0, 0.3651, 0.5556]], "relaxed_in": "r²SCAN+rVV10", "starting_structure": "a calculated one from the Alexandria database"}, "ground_state": {"method": "r²SCAN+rVV10", "program": "dft", "energy_above_hull_meV_per_atom": 0, "band_gap_eV": 5.86, "magnetic_order": "none"}, "notes_on_the_results": {"notes": ["The gap with spin–orbit coupling is HSE06's, less the 0.02 eV that the coupling takes from the gap in r²SCAN on this structure."], "on_the_method": {"known_error": "In our tests on 19 halides to which it gave over 6 eV, HSE06 was 2 eV narrower than the measured gap on average."}}, "run_times": {"this_property": ["HSE06 single point with band energies (10 atoms, 24 k-points, bands at 3 k-points): 10 s on 16 vCPUs (Intel Xeon).", "r²SCAN single point, 2 runs (10 atoms): 7 s (48 k-points) and 11 s (162 k-points) on 4 vCPUs (Intel Xeon).", "r²SCAN single point with band energies, 2 runs (10 atoms, 48 k-points): 14 s (bands at 8 k-points) and 21 s (bands at 51 k-points) on 4 vCPUs (Intel Xeon).", "r²SCAN+SOC single point with band energies (10 atoms, 48 k-points, with a search for the band edges over many further k-points): 6 s on 16 vCPUs (Intel Xeon).", "Together these used 7.8 vCPU-minutes.", "Of these, the runs added for a study of the band edges with spin–orbit coupling (methods run: r²SCAN, r²SCAN+SOC) used 5.1 vCPU-minutes.", "A calculation may also rest on runs that weren't added for it."]}}